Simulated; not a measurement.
{"formula": "ScNiBi", "space_group": "F-43m", "property": "orbital make-up of the electronic states", "method": {"name": "r²SCAN, with Löwdin's projections of the states", "program": "our DFT code", "known_error": "In our tests on 61 crystals, our DFT code and VASP agreed within 0.05 eV on a centre and 1 point on a share nine times in ten, but another choice of orbitals often changes a share by 10 to 60% of itself, and typically moves a centre by 0.1 eV, or by 0.3 for an early metal's d and 0.7 for a metal's p."}, "notes": ["Our DFT code projects the states on free atoms' orbitals, made orthogonal by Löwdin's method, and our own script averages over energy, so counts and shares are approximate.", "A shell's centre is the mean energy of the middle 80% of its filled states, over all its element's atoms, and its marks are the means around their 10% and 90% points. Its count includes its share of the bonds, so a formally empty shell has one too.", "Energies are from the valence-band top, and states are counted down to −12 eV, or −17 for Sc 3d, Bi 6s and Bi 6p. A shell may have gaps between its marks, so its centre is a mean and needn't be a level. Weight in a distant band can pull a mark far out, and the centre too.", "The shares of the highest filled and the lowest empty state are means over any states that are degenerate with them. Those within 0.3 eV can differ, since a flatter band nearby can outweigh that state.", "The rest of the states lies in shells that aren't named, such as most elements' outer s, or in no orbital, as between the atoms. Most metals' empty p shells aren't projected on, so their neighbours' counts and shares take in part of that weight.", "The d shell of Sc is wide enough to take in part of the neighbours' states, so its weight in the filled states can be too high.", "These states are calculated without spin–orbit coupling, which would split Bi 6p.", "The remaining notes are on the crystal's structure and ground state.", "Without spin–orbit coupling, the gap in r²SCAN of a compound of Pb, Bi or Po can be far wider than the real one, as it is in PbTe and Bi₂Te₃."], "structure": {"cell": {"a": 6.21}, "sites": [["Sc", "4a", 0, 0, 0], ["Ni", "4c", 0.25, 0.25, 0.25], ["Bi", "4b", 0.5, 0.5, 0.5]], "relaxed_in": "r²SCAN", "starting_structure": "a calculated one from the Materials Project"}, "values": {"filled_shells": {"Sc 3d": {"electrons_per_atom": 1.9, "centre_eV": -2.28, "lower_mark_eV": -6.1, "upper_mark_eV": -0.8}, "Ni 3d": {"electrons_per_atom": 9.0, "centre_eV": -2.15, "lower_mark_eV": -3.4, "upper_mark_eV": -1.4}, "Bi 6s": {"electrons_per_atom": 1.7, "centre_eV": -11.78, "lower_mark_eV": -12.3, "upper_mark_eV": -9.6}, "Bi 6p": {"electrons_per_atom": 3.9, "centre_eV": -3.57, "lower_mark_eV": -5.4, "upper_mark_eV": -1.3}}, "shares_within_0.3_eV_of_the_valence_band_top_percent": {"Sc 3d": 67, "Bi 6p": 17, "Ni 3d": 7, "the rest": 9}, "shares_within_0.3_eV_of_the_conduction_band_bottom_percent": {"Sc 3d": 51, "Ni 3d": 30, "Bi 6p": 12, "the rest": 7}, "shares_of_the_highest_filled_state_percent": {"Sc 3d": 79, "Bi 6p": 10, "Ni 3d": 1, "the rest": 10}, "shares_of_the_lowest_empty_state_percent": {"Sc 3d": 48, "Ni 3d": 35, "Bi 6p": 12, "the rest": 5}}, "ground_state": {"method": "r²SCAN", "program": "our DFT code", "energy_above_hull_meV_per_atom": 0, "magnetic_order": "none"}, "run_times": {"this_property": ["Our DFT code, r²SCAN single point with density of states (3 atoms, 8×8×8 k-mesh, 16×16×16 k-mesh for the density of states): 6 s on 4 vCPUs (AMD EPYC)."]}}